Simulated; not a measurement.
{"formula": "La4BiTe2S", "space_group": "P2/m", "property": "optical response and colour of a metal", "method": {"name": "r²SCAN+rVV10", "program": "dft", "known_error": "In our tests on 21 metals, its reflectance near 633 nm missed the measured one by 4 percentage points in the median, but by 19 to 28 in copper, TiN and AuAl₂, and in an earlier test by 38 in VN."}, "notes": ["The spectrum is that of independent particles, without local fields or spin–orbit coupling. The free electrons' damping isn't calculated, but taken as 0.1 eV. The transitions between bands are smeared by 0.1 eV, and their lifetimes, which would smooth peaks and dips, are left out.", "A reflectance is a flat surface's at normal incidence, and the colour is that of its mirror reflection in daylight. They and ε are means over polarisations. The film is free-standing and has that mean ε, and the sunlight is AM1.5G. The sphere is far smaller than the wavelength, and a value for a range is a mean over photon energy. The dip is the lowest clear local minimum from 390 to 750 nm, and its place is only rough.", "r²SCAN+rVV10 misplaces the f levels of La, so the transitions from or to them are unreliable.", "The lowest plasmon is taken as the first energy at which ε₁ rises through zero with an ε₂ under 2, or under 5 if that zero is sharp. The strongest peak of energy loss can lie far higher. Over 8 eV ε₁ often grazes zero, so the plasmon can be many eV wide, and another zero could have counted. Its energy hasn't been tested against measurement."], "structure": {"cell": {"a": 7.805, "b": 4.465, "c": 7.845, "beta": 108.99}, "sites": [["La", "2m", 0.2772, 0, 0.7767], ["La", "2n", 0.2654, 0.5, 0.2359], ["Bi", "1a", 0, 0, 0], ["Te", "1f", 0, 0.5, 0.5], ["Te", "1g", 0.5, 0, 0.5], ["S", "1e", 0.5, 0.5, 0]], "relaxed_in": "r²SCAN+rVV10", "starting_structure": "a calculated one from the Alexandria database"}, "values": {"unscreened_plasma_energy_of_free_electrons_eV": 2.76, "least_unscreened_plasma_energy_over_polarisations_eV": 2.38, "polarisation_of_plasmon_and_onset": "in the direction in which the crystal conducts best", "lowest_plasmon_eV": 10.95, "interband_onset_eV": null, "reflectance_percent": {"450 nm": 29, "550 nm": 25, "633 nm": 22, "650 nm": 22}, "permittivity_at_633_nm": {"ε1": 4.6, "ε2": 4.4}, "dip_in_reflectance": {"wavelength_nm": 740, "reflectance_percent": 18}, "interband_ε2": {"0.5 eV": 36, "0.75 eV": 25, "1 eV": 12, "1.25 eV": 5.8, "1.5 eV": 3.7, "2 eV": 4.3, "3 eV": 7.1, "5 eV": 8.1}, "colour_CIELAB": {"L*": 57, "a*": -2, "b*": -7, "C*": 7}, "sunlight_absorbed_by_an_opaque_piece_percent": 61, "daylight_through_a_10_nm_film_percent": 59, "width_of_hyperbolic_range_eV": 0.0, "absorption_of_a_small_sphere_in_water_um2_per_um3": {"400 to 700 nm": 13, "700 to 1350 nm": 17}, "mean_interband_ε2_from_800_to_2500_nm": 15}, "ground_state": {"method": "r²SCAN+rVV10", "program": "dft", "energy_above_hull_meV_per_atom": 48, "magnetic_order": "none"}, "notes_on_the_results": {"notes": ["The free electrons' plasma energy is 2.76 eV (3.0 at 21° from c, 2.9 along b and 2.4 at 40° from a). The plasmon is given for light polarised in the direction in which the crystal conducts best. That polarisation's ε₁ first rises through zero at 1.52 eV, but with an ε₂ of 3.6 that is too damped to count as a plasmon. With such a loss a zero counts only if its width is under a fifth of its energy, and this one's width is 0.45 eV. The lowest zero that is sharp, or has little loss, is the plasmon at 10.95 eV.", "Up to 8 eV, the mean ε₂ of the transitions between bands has a local peak of 9.1 at 5.6 eV. For light polarised in the direction in which the crystal conducts best, the ε₂ of the transitions between bands is already over 1 at 0.3 eV, the lowest energy that is looked at, so no onset is given. A clear window, in which it stays under 1 just above the plasmon, is looked for only where the plasmon lies under 5 eV.", "At 633 nm, depending on the polarisation, the reflectance runs from 21 to 24%, a contrast of 2 points by the unrounded values.", "Between 0.5 and 5 eV, a small sphere of it in water absorbs with its most prominent peak at 1.37 eV, where its cross-section for each volume is 33 μm² per μm³ and ε is −2.6 + 3.3i for the polarisation that absorbs most. By 5 eV that cross-section has risen further, to 41. The sphere's plasmon needs ε₁ near −3.5 and a small ε₂.", "From 0.44 eV to 0.73 eV, ε₁ is negative for one polarisation and positive for another, and that is the widest of several such stretches. But to count as hyperbolic it has to be larger in size than ε₂ in both, and no such range is 0.05 eV wide. Within that stretch it comes nearest at 0.56 eV, where ε is −45 + 36i along b and 11 + 33i nearly perpendicular to the bc plane."]}, "run_times": {"this_property": ["r²SCAN+rVV10 single point with independent-particle optics (8 atoms, 240 k-points, 120-point k-mesh for the optics, 167 bands, k·p interpolation between the k-points): 45 s on 16 vCPUs (AMD EPYC)."]}}